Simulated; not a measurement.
{"film": "amorphous In–Ga–Zn oxide (In:Ga:Zn = 5:1:3)", "defect": "one added H", "method": "Plane-wave PAW DFT in VASP 6.6.1, with the potentials In_d, Ga_d_GW, Zn, O and H, at 450 eV, in a periodic amorphous cell of about 72 metal atoms, made self-consistent at the one k-point (¼, ¼, ¼). Each run begins with a rough one in PBEsol, which in a charged cell gives a BRMIX warning, as it starts from neutral atoms. Every run is a single point at a structure that r²SCAN relaxed in our DFT code, in a cell that a learned potential had quenched. A defect's structure is a minimum from a search about one site. It needn't be the lowest there, nor its charge the stable one. The cell has one defect for about 100 O, and a uniform background cancels any charge. Its O are matched to the perfect film's by the least movement, which also names any vacant site, and a distance from the defect is from the nearest of that site and its H. The O K edge is the absorption of X-rays by one O's 1s electron, in the dipole approximation, as the mean of three polarisations. The cell is made self-consistent, without spin, with a whole 1s electron or half of one taken from that O and from the cell, in the meta-GGA r²SCAN or LAK. With that density held, the empty levels are found at four special k-points. A line's energy is its level, plus the cost in total energy of the whole hole in the same functional, plus one constant for each method, which puts crystalline ZnO's highest peak at 537.6 eV, the median of seven published spectra, which span 1.1 eV. Lines are Gaussians, 1 eV wide at half height, and there are no vibrations or excitations of a second electron. Everything is for 528 to 548 eV. The edge is where the cross-section first reaches 0.25 Mb, the mean energy is weighted by it, and a peak is a maximum that stands out by 3% of the highest. An initial-state shift is the depth of r²SCAN's 1s level with no hole, less the mean in the perfect cell. For that, the levels of the half of the atoms that lie furthest from the defect are aligned with the perfect cell's. The O is the hydroxyl's, or at a vacancy the one within 4 Å whose level the vacancy changes most, up or down. It's compared with the O at the same site of the perfect film. A film's spectrum would be the mean over all its O. The initial-state shifts aren't corrected for the charged defect's periodic images or background. In, Ga and Zn count as bonded to O within 2.65, 2.35 and 2.5 Å, and to H within 2.45, 2.2 and 2.25, and H to O within 1.3.", "film's_making": "The film is modelled by 6 cubic, periodic and stoichiometric cells of 168 atoms, with no surface and no hydrogen of their own. A learned potential cooled each from a melt, at 10 K/ps from 1,900 to 700 K, at no pressure. 2 more of this film's cells were dropped for beginning to crystallise. r²SCAN relaxed the cells to zero pressure, though a cube keeps a shear stress of about 1 GPa, and aged them: it put a vacancy (neutral, and +2) or a proton at each O, or a hydride beside each metal atom, relaxed, undid that and relaxed again, and kept any form that was over 0.04 eV lower with no O–O or metal–metal bond. A wider search can still find lower ones. A sputtered or ALD film isn't made so, and its structure may differ.", "known_errors": "At three sites in r²SCAN with a whole hole, a 3×3×3 mesh in place of the four k-points changed the cross-section by 1% on average, and moved the edge and peaks by at most 0.1 eV, though a faint peak can come or go. No larger cell was tried, and no second code has repeated a spectrum.", "lab_check": "Six measured peaks of crystalline β-Ga₂O₃, In₂O₃ and Mg(OH)₂ were compared with our nearest ones. On the scale that we had fixed beforehand, from the highest peaks of ZnO and MgO, r²SCAN's with a whole hole were 1.0 eV off on average, or 30% of the peaks' spacing, which misses our bar of 15%. That matched different peaks of MgO, so after seeing the spectra we set the scale here on ZnO alone. On it the miss is 0.5 eV (15%) with a whole hole in either functional, which is no fresh test. Half a hole does as well on the oxides, but gives no separate first peak in the hydroxide. The heights weren't checked, and we found no measured spectrum of a film like these or of a defect.", "series": "O K edges: added H atoms in amorphous In–Ga–Zn oxide (In:Ga:Zn = 5:1:3)", "cell": {"name": "cell 3, site 105", "atoms_with_no_defect": "In40 Ga8 Zn24 O96", "side_Å": 12.96, "film's_density_g/cm³": 6.31}, "charge": "+1", "hydrogen_is": "a hydroxyl", "atoms_within_4_Å_of_the_defect_or_described_below,_by_their_numbers_in_this_cell,_xyz_in_Å": "H 168: 0.00 0.00 0.00; O 135: -0.12 -0.96 0.06; O 105: 0.06 1.70 -1.77; Zn 54: -1.56 0.68 -1.97; O 147: 2.08 1.85 -0.02; In 26: -0.47 -1.53 2.28; Zn 61: -2.17 -1.74 -0.43; In 9: 0.54 -1.88 -2.16; O 149: -2.89 0.15 -0.58; Ga 41: 0.37 2.93 -0.42; O 155: 1.68 -0.78 2.38; O 103: -0.45 2.72 1.22; Zn 70: 2.56 0.52 -1.53; O 116: -1.40 -1.24 -2.45; Zn 65: 2.13 -2.25 0.84; In 28: 2.87 0.59 1.46; Zn 49: -2.94 0.83 1.17; O 133: -2.03 -0.06 2.57; O 113: 3.23 -0.84 -0.15; O 85: 1.29 -3.27 -0.75; O 95: -1.76 -2.95 1.05; O 152: 1.91 -0.54 -3.01; O 101: 0.70 -3.29 1.96", "about_this_form": ["The film doesn't go back once this defect is undone, so its changes include a lasting rearrangement."], "O": "atom 135", "is": "a hydroxyl's O", "neighbours_(and_how_many_O_each_metal_has)": "Zn at 2.25 Å (5 O), In at 2.33 Å (6 O), In at 2.48 Å (5 O); H at 0.969 Å", "from_the_defect_Å": 0.97, "in_the_perfect_film": "Zn at 2.02 Å (4 O), Zn at 2.06 Å (4 O), In at 2.20 Å (6 O)", "moved_from_there_Å": 0.43, "initial-state_shift_in_r²SCAN_eV": 0.57, "of_which_the_change_from_the_perfect_film_eV": 1.15, "absorption_in_the_perfect_film": {"cross-section_in_Mb_at_every_0.5_eV_from_528_eV": {"r²SCAN, whole hole": "0.00 0.00 0.00 0.01 0.04 0.14 0.31 0.51 0.70 0.85 0.94 0.93 0.81 0.60 0.52 0.60 0.66 0.70 0.69 0.62 0.56 0.50 0.45 0.42 0.42 0.47 0.51 0.50 0.47 0.48 0.47 0.45 0.47 0.44 0.38 0.36 0.35 0.34 0.34 0.35 0.35", "r²SCAN, half a hole": "0.00 0.00 0.01 0.04 0.11 0.23 0.38 0.55 0.74 0.91 0.97 1.03 0.93 0.73 0.69 0.73 0.81 0.88 0.84 0.77 0.69 0.60 0.51 0.49 0.54 0.60 0.62 0.59 0.57 0.55 0.52 0.55 0.58 0.52 0.46 0.41 0.40 0.40 0.40 0.41 0.41", "LAK, whole hole": "0.00 0.00 0.00 0.01 0.05 0.16 0.33 0.53 0.70 0.85 0.93 0.88 0.76 0.58 0.52 0.60 0.64 0.66 0.64 0.58 0.54 0.48 0.44 0.41 0.42 0.46 0.50 0.49 0.46 0.46 0.46 0.45 0.47 0.44 0.38 0.36 0.34 0.34 0.34 0.34 0.35"}, "peaks_in_eV_(and_Mb)": {"r²SCAN, whole hole": "533.1 (0.94), 536.6 (0.71), 541.1 (0.51)", "r²SCAN, half a hole": "533.5 (1.03), 536.5 (0.88), 540.9 (0.62), 543.9 (0.58)", "LAK, whole hole": "533.0 (0.93), 536.6 (0.66), 541.1 (0.50)"}, "edge_eV": {"r²SCAN, whole hole": 530.85, "r²SCAN, half a hole": 530.57, "LAK, whole hole": 530.78}, "mean_energy_eV": {"r²SCAN, whole hole": 538.22, "r²SCAN, half a hole": 538.24, "LAK, whole hole": 538.21}}, "absorption_with_the_defect": {"cross-section_in_Mb_at_every_0.5_eV_from_528_eV": {"r²SCAN, whole hole": "0.00 0.00 0.00 0.00 0.00 0.00 0.00 0.02 0.06 0.15 0.35 0.65 1.02 1.36 1.36 1.07 0.85 0.72 0.68 0.72 0.77 0.76 0.73 0.66 0.58 0.51 0.47 0.44 0.41 0.40 0.40 0.41 0.44 0.43 0.39 0.38 0.42 0.45 0.44 0.44 0.46", "r²SCAN, half a hole": "0.00 0.00 0.00 0.00 0.00 0.00 0.01 0.03 0.07 0.16 0.28 0.44 0.68 0.91 0.98 0.98 0.96 0.90 0.88 0.95 0.99 0.99 0.96 0.87 0.77 0.69 0.62 0.57 0.53 0.50 0.50 0.52 0.52 0.47 0.42 0.44 0.49 0.49 0.48 0.51 0.53", "LAK, whole hole": "0.00 0.00 0.00 0.00 0.00 0.00 0.00 0.02 0.07 0.17 0.38 0.70 1.07 1.38 1.36 1.04 0.81 0.69 0.64 0.66 0.72 0.72 0.69 0.64 0.58 0.51 0.46 0.44 0.41 0.39 0.39 0.40 0.42 0.43 0.41 0.39 0.40 0.44 0.43 0.42 0.44"}, "peaks_in_eV_(and_Mb)": {"r²SCAN, whole hole": "534.7 (1.42), 538.1 (0.77), 544.1 (0.44)", "r²SCAN, half a hole": "535.0 (0.98), 538.5 (0.99), 543.7 (0.53)", "LAK, whole hole": "534.7 (1.42), 538.3 (0.73), 544.4 (0.43)"}, "edge_eV": {"r²SCAN, whole hole": 532.78, "r²SCAN, half a hole": 532.89, "LAK, whole hole": 532.74}, "mean_energy_eV": {"r²SCAN, whole hole": 538.97, "r²SCAN, half a hole": 539.51, "LAK, whole hole": 538.91}}, "change_from_the_perfect_film_eV": {"edge": {"r²SCAN, whole hole": 1.93, "r²SCAN, half a hole": 2.32, "LAK, whole hole": 1.97}, "mean energy": {"r²SCAN, whole hole": 0.75, "r²SCAN, half a hole": 1.27, "LAK, whole hole": 0.71}}, "run_times": ["r²SCAN ground state, with core levels and field gradients, in VASP, 2 runs (168 to 169 atoms): 543 to 642 s each on 16 vCPUs (Intel Xeon).", "r²SCAN single point with a core hole, and its absorption at that density, in VASP, 2 runs (168 to 169 atoms): 2,301 to 2,328 s each on 16 vCPUs (AMD EPYC).", "r²SCAN single point with half a core hole, and its absorption at that density, in VASP, 2 runs (168 to 169 atoms): 1,866 to 2,135 s each on 16 vCPUs (Intel Xeon).", "LAK single point with a core hole, and its absorption at that density, in VASP, 2 runs (168 to 169 atoms): 2,262 to 2,693 s each on 16 vCPUs (AMD EPYC).", "LAK ground state, with core levels and field gradients, in VASP, 2 runs (168 to 169 atoms): 601 to 807 s each on 16 vCPUs (AMD EPYC)."]}